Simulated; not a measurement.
{"formula": "Y3MnB7", "space_group": "Cmcm", "property": "surface energy and work function", "of": {"face": "(0 0 1)", "terminations": ["Y, with B at 0.25 Å beneath it as cut", "B, with B at 0.51 Å and YMnB at 1.42 Å beneath it as cut"]}, "method": {"name": "r²SCAN on a slab", "program": "dft", "known_error": "In our r²SCAN tests on four faces of Fe and Ni, work functions were 0.25 to 1.0 eV too low, and Fe's mean surface energy matched measurement; other magnets' are untested."}, "notes": ["The slab was started in the crystal's magnetic order, and no other was tried at the face.", "The surface stress is rough: in our test on one face of a metal, it went from 0.8 to 1.9 N/m with the mesh and the thickness.", "The moments are sizes, for each element's outermost atoms, however deep those lie. Each is within a sphere whose radius is about 0.4 of its atom's shortest bond, so a change in that bond at the face changes the value by that alone.", "The cut breaks 40.7 Y–B (2.62 to 2.69 Å), 14.8 Y–Y (3.43 to 3.63 Å), 7.4 B–B (1.89 to 1.95 Å) and 7.4 Y–Mn (3.01 to 3.08 Å) bonds per nm², for the two new faces together.", "The slab's two sides differ, so its energy and stress are their means, and any pair of numbers is in the order of the terminations.", "The slab is bare and stoichiometric. A learned potential (PET-OMat) chose its cut and starting positions, from which r²SCAN relaxed it, with its middle held. A reconstruction may have been missed, and no other thickness was tried.", "The remaining notes are on the crystal's structure and ground state.", "r²SCAN can give a metal moments that are too large, or that the real one lacks, and can choose the wrong order."], "structure": {"cell": {"a": 3.418, "b": 15.795, "c": 9.349}, "sites": [["Y", "4c", 0, 0.2432, 0.25], ["Y", "8f", 0, 0.1054, 0.5604], ["Mn", "4c", 0, 0.0542, 0.25], ["B", "4c", 0, 0.4598, 0.25], ["B", "8f", 0, 0.2725, 0.5336], ["B", "8f", 0, 0.3694, 0.6522], ["B", "8f", 0, 0.4785, 0.5978]], "relaxed_in": "r²SCAN", "starting_structure": "a calculated one from the Materials Project", "slab": {"atoms": 88, "thickness_A": 18.7, "surface_cell": {"a": 3.42, "b": 15.79, "gamma": 90.0}}}, "values": {"mean_surface_energy_J_per_m2": 2.35, "work_function_eV": [2.94, 4.14], "mean_tensile_surface_stress_averaged_over_directions_N_per_m": 1.8, "outer_atoms_move_out_from_slab_middle_A": [{"Y": -0.07}, {"B": -0.41}], "moment_within_spheres_of_topmost_atoms_μB": [{"Mn": 1.79}, {"Mn": 1.67}], "their_moment_within_spheres_in_the_crystal_μB": [{"Mn": 1.68}, {"Mn": 1.68}]}, "ground_state": {"method": "r²SCAN", "program": "dft", "energy_above_hull_meV_per_atom": 0, "magnetic_order": "antiferromagnetic"}, "run_times": {"this_property": ["The learned potential PET-OMat, first guess at the structure, which DFT may not use (44 atoms): 14 s on 4 vCPUs (AMD EPYC).", "The learned potential PET-OMat, screening and relaxations of candidate slabs, 5 runs: from 8 s (at most 96 atoms) to 6.9 min (at most 200 atoms, 8 faces) on 16 vCPUs (AMD EPYC), summing to 14 min.", "r²SCAN relaxation in a fixed cell, 3 runs (spin-polarised, cell with vacuum): from 2.1 min (44 atoms, 44 k-points, 7 steps) to 7.8 min (88 atoms, 33 k-points, 6 steps) on 16 vCPUs (AMD EPYC), summing to 17 min.", "r²SCAN single point, 6 runs (spin-polarised): from 1.8 min (44 atoms, 448 k-points) to 11 min (88 atoms, 64 k-points, cell with vacuum) on 16 vCPUs (AMD EPYC), summing to 30 min.", "Together these used 16 vCPU-hours.", "These runs were for 3 cuts of its faces together."]}}